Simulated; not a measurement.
{"formula": "URuSb", "space_group": "P-62m", "property": "Bader charges", "method": {"name": "r²SCAN, with Bader's analysis of the density", "program": "our DFT code", "known_error": "In our tests on over 100 crystals, our DFT code's and VASP's mean charges of an element differed by 0.01 e in the median, and by about 0.3 e at most, in perchlorates, where our DFT code's match a calculation with all the electrons."}, "notes": ["Sites are numbered by element in the order of the structure's list, and are given only where an element's atoms differ by 0.05 e or more.", "A Bader charge is not an oxidation state: in a salt it's usually smaller, and in an alloy it also counts how the atoms share the space.", "Our own script averages the atoms' charges, and gives any maximum of the density on a bond between two like atoms of a non-metal or metalloid to those atoms.", "Electrons between the atoms, as in an electride, count as an atom's unless the density has a maximum there.", "The values leave out spin–orbit coupling.", "The remaining notes are on the crystal's structure and ground state.", "A partly filled 5f shell has several states in r²SCAN, and a calculation can end in one that is up to 0.1 eV per atom above the lowest, with another gap and another ranking of the magnetic orders. In our tests, r²SCAN's volumes for metals with moments on uranium ran from 4% too small to 7% too large.", "DFT can miss strong correlation in the 5f bands of uranium, so the real states at the Fermi level may be quite different.", "r²SCAN can give a metal moments that are too large, or that the real one lacks, and can choose the wrong order."], "caution": "The crystal's structure or ground state is in some doubt; see the notes after the results.", "structure": {"cell": {"a": 7.413, "c": 3.994}, "sites": [["U", "3f", 0.409, 0, 0], ["Ru", "1a", 0, 0, 0], ["Ru", "2d", "1/3", "2/3", 0.5], ["Sb", "3g", 0.7419, 0, 0.5]], "relaxed_in": "r²SCAN", "starting_structure": "a calculated one from the Materials Project"}, "values": {"mean_charges_e": {"U": 1.38, "Ru": -1.01, "Sb": -0.37}, "charges_of_unlike_sites_e": {"Ru1": -0.72, "Ru2": -1.15}, "mean_basin_volumes_Å3": {"U": 20.8, "Ru": 20.1, "Sb": 22.4}}, "ground_state": {"method": "r²SCAN", "program": "our DFT code", "energy_above_hull_meV_per_atom": 30, "magnetic_order": "ferromagnetic", "kind_of_order_is_decided_in_this_method": false}, "notes_on_the_results": {"notes": ["The remaining notes are on the crystal's structure and ground state.", "The ground state's moments on uranium are the spins alone, without the orbital moments that spin–orbit coupling brings. The real moments on uranium, and their order, may be quite different, and in many such metals they vanish.", "The magnetic order is undecided, since the lowest states are too close to rank with confidence."]}, "run_times": {"this_property": ["Our DFT code, r²SCAN single point with Bader charges (9 atoms, 624 k-points, spin-polarised): 4.8 min on 4 vCPUs (AMD EPYC)."]}}